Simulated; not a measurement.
{"title": "On bare MgO(100), In(CH₃)₃ converts the oxide: one Mg atom leaves with CH₃ ligands, and the rest of the reagent stays", "sort": "conversion", "process": "A model of a step in thermal atomic layer etching. Materials and reagents are varied systematically, so this pair needn't be a known or workable etch.", "surface": "bare MgO(100). The reacting atom is one of the top Mg atoms, chosen for its low coordination. It starts with 5 O as neighbours.", "notation": "Each energy is that of its equation's right side less the left, so it's negative where energy is released. What isn't in square brackets is a gas.", "series": [{"series": "On oxides, In(CH₃)₃ converts the oxide: a metal atom leaves with CH₃ ligands, and the rest of the reagent stays", "what_changes": "the surface", "here": "bare MgO(100)"}, {"series": "On the (100) face of a rock-salt oxide, In(CH₃)₃ converts the oxide: a metal atom leaves with CH₃ ligands, and the rest of the reagent stays", "what_changes": "the compound", "here": "MgO"}, {"series": "On bare MgO(100), a reagent converts the oxide: one Mg atom leaves with CH₃ ligands, and the rest of the reagent stays", "what_changes": "the reagent", "here": "In(CH₃)₃"}, {"series": "On bare MgO(100), M(CH₃)₃ converts the oxide: one Mg atom leaves with CH₃ ligands, and the rest of the reagent stays", "what_changes": "the central atom M", "here": "In"}], "method": {"slab": "The slab was cut from the bulk crystal, with 3 planes, of which the lowest is held. Its back is bare and relaxed. For this record DFT relaxed all but the 32 held atoms of the slab's 96 (Mg₄₈O₄₈), in a periodic cell of 11.87 by 11.87 Å at 90° (1.41 nm²) that is 25 Å high.", "dft": "Plane-wave PAW DFT in our DFT code, with a cutoff of 570 eV (around which the plane waves fade out), the Γ point alone, Gaussian smearing of 0.02 eV and a dipole correction. Each gas is one molecule in a box, at the same cutoff. Structures were converged on r²SCAN+rVV10's own forces, to 0.03 eV/Å unless a doubt says otherwise, by our optimiser, in which a learned potential only chooses the next point. Each energy is then a single point with a search for lower electronic states, magnetic ones included. The values in HSE06-D3(BJ), rev-vdW-DF2, RPBE and ωB97M-V are such single points on r²SCAN+rVV10's structures, and not those methods' own minima or saddles. RPBE has no dispersion term, so can put a state that dispersion binds, as it does a large adsorbed molecule, far too high.", "search": "Each changed surface was searched with the potential PET-MAD-S 1.6, learned from r²SCAN without spin, with D3(BJ) added, in 432 relaxations from random starts, short hot dynamics, ligands placed anew and hops of anions. Only forms in which every ligand is whole and bonded to some metal atom or the new centre, and no other metal atom has moved by over 1.6 Å, were counted. Those counts include a deeper search, from new starts and with more moves of anions, for the surface with 1 In in place of its Mg atom, and 1 CH₃ adsorbed. Molecules' shapes and spins were searched with the learned potential OrbMol-v2. DFT relaxed the lowest one or few of each, and its own lowest is given. A lower form may exist."}, "known_errors": ["This sort of step hasn't been checked against measurements on surfaces.", "A search with twice the effort and another seed led DFT to a form of one of the changed surfaces over 0.1 eV lower in 11 of 46 repeated cases (by up to 1.33 eV). Those repeats were made without any deeper search. On halides, slabs with 1.5 to 2.1 times the atoms changed 12 cases' energies by 0.076 eV on average (2.1% of their mean size), and by at most 0.22. VASP, on the same structures and where it found the same total moments, changed 26 cases' energies by 0.035 eV on average (1.3% of their mean size), and by at most 0.18. A finer k-mesh changed 24 cases' energies by 0.007 eV on average (0.2% of their mean size), and by at most 0.08.", "With two or more ligands on the atom, one search alone can miss a far lower form. ", "Molecules and crystals passed our check of the changes between like cases, against measured or tabulated enthalpies, which include the vibrations that these energies lack. r²SCAN+rVV10's mean errors, with their shares of the enthalpies' mean size, were 0.17 eV (5%) for 19 sublimations of halides, 0.10 eV (9%) for 13 gaseous dimers and adducts, 0.31 eV (33%) for 9 gas reactions that each exchange two to four F for Cl (half of it from InF₃ alone) and 0.33 eV (35%) for 4 reactions that form gaseous acetylacetonates. In the first two groups its values mostly lie above the enthalpies. On r²SCAN+rVV10's structures the four shares were 4, 8, 50 and 52% in HSE06-D3(BJ); 11, 10, 39 and 46% in rev-vdW-DF2; 43, 42, 41 and 53% in RPBE; 4, 5, 35 and 24% in ωB97M-V.", "Energies are electronic ones, extrapolated to no smearing, with no zero-point, thermal or entropy terms and no spin–orbit coupling. They hold for this slab and coverage, and the slab's size wasn't varied for this case.", "These are differences between minima. No barrier was calculated, nor any decomposition of the ligands, and each gas is the one written molecule, though some would condense or form larger ones.", "A conversion counts from the free reagent and the bare surface, so it includes the binding of all that stays. The merely adsorbed reagent may lie far lower, so a negative value doesn't show that the oxide is etched."], "values": [{"quantity": "energy of the conversion", "definition": "[the starting surface] + In(CH₃)₃ → [the surface with 1 In in place of its Mg atom, and 1 CH₃ adsorbed] + Mg(CH₃)₂", "eV": {"r²SCAN+rVV10": 2.19, "HSE06-D3(BJ)": 2.26, "rev-vdW-DF2": 2.24, "RPBE": 2.5, "ωB97M-V": 2.21}, "agreement": "The 4 methods with dispersion agree on the sign, and span 0.07 eV, or 3% of r²SCAN+rVV10's value. RPBE, without dispersion, has the same sign as r²SCAN+rVV10."}], "states": {"about": "All of these are r²SCAN+rVV10's, unless a key names another method. An atom's number is its place in the cell, and a bonded neighbour is any atom within about 1.3 times the sum of the covalent radii. A slab's gap and edges are those of the whole thin slab at its k-points, surface states and underside included, so they aren't the material's own. Where a molecule has no bound empty level, its LUMO is a state of its box. The dipole is the whole cell's, and is positive where its positive end is on top. Numbers differ from state to state. Positions are those of the reacting atom, its ligands and their bonded neighbours, or of the atoms around a vacancy, with the vacuum along +z.", "each": [{"state": "the starting surface", "formula": "Mg₄₈O₄₈", "bonded_neighbours_Å": {"Mg74": "O58 2.08, O90 2.10, O89 2.10, O85 2.10, O86 2.10"}, "bonds_that_tie_it_to_the_surface_Å": {"Mg74": [2.08, 2.1, 2.1, 2.1, 2.1]}, "bader_charges_e": {"Mg74": 1.74}, "gap_eV": {"r²SCAN+rVV10": 4.09, "HSE06-D3(BJ)": 4.89}, "band_edges_from_the_vacuum_eV": {"r²SCAN+rVV10": {"highest_filled": -5.45, "lowest_empty": -1.36}, "HSE06-D3(BJ)": {"highest_filled": -6.1, "lowest_empty": -1.22}}, "dipole_e_Å": 0.0, "positions_Å": "O58 5.91 2.96 8.12; Mg74 5.91 2.96 10.20; O85 4.43 1.48 10.24; O86 4.43 4.44 10.24; O89 7.40 1.48 10.24; O90 7.40 4.44 10.24"}, {"state": "In(CH₃)₃", "formula": "InC₃H₉", "bonded_neighbours_Å": {"In1": "C2 2.17, C6 2.17, C10 2.17"}, "bader_charges_e": {"In1": 1.23, "C10": -0.38}}, {"state": "the surface with 1 In in place of its Mg atom, and 1 CH₃ adsorbed", "formula": "InMg₄₇CH₃O₄₈", "bonded_neighbours_Å": {"In96": "C97 2.18, O84 2.22, O88 2.22, O89 2.22, O85 2.22"}, "bonds_that_tie_it_to_the_surface_Å": {"In96": [2.22, 2.22, 2.22, 2.22]}, "ligands'_bonds_to_metal_atoms_Å": ["CH₃: C97–In96 2.18"], "bader_charges_e": {"In96": 1.71, "C97": -0.37, "sum over the ligands": -0.45}, "gap_eV": {"r²SCAN+rVV10": 3.9, "HSE06-D3(BJ)": 4.59}, "band_edges_from_the_vacuum_eV": {"r²SCAN+rVV10": {"highest_filled": -5.53, "lowest_empty": -1.63}, "HSE06-D3(BJ)": {"highest_filled": -6.09, "lowest_empty": -1.49}}, "dipole_e_Å": -0.21, "positions_Å": "O84 4.40 1.44 10.25; O85 4.40 4.48 10.25; O88 7.43 1.44 10.25; O89 7.43 4.48 10.25; In96 5.91 2.96 10.83; C97 5.93 2.94 13.02; H98 6.93 3.17 13.40; H99 5.24 3.69 13.41; H100 5.64 1.97 13.40"}, {"state": "Mg(CH₃)₂", "formula": "MgC₂H₆", "bonded_neighbours_Å": {"Mg1": "C2 2.08, C6 2.08"}, "bader_charges_e": {"Mg1": 1.57, "C2": -0.69, "C6": -0.69}, "homo_lumo_gap_eV": {"r²SCAN+rVV10": 4.71, "HSE06-D3(BJ)": 5.1}, "positions_Å": "Mg1 9.11 8.09 8.20; C2 7.41 7.04 7.58; H3 7.35 6.05 8.03; H4 6.49 7.56 7.84; H5 7.39 6.89 6.49; C6 10.80 9.13 8.82; H7 11.34 9.58 7.98; H8 10.56 9.94 9.51; H9 11.52 8.48 9.34"}]}, "run_times": ["r²SCAN+rVV10 relaxation in our DFT code, with the learned potential PET-MAD choosing the steps, 2 runs (96 to 100 atoms): 31 to 52 s each on 16 vCPUs (AMD EPYC).", "r²SCAN+rVV10 single point in our DFT code, with a search for lower electronic states, 2 runs (96 to 100 atoms): 44 to 97 s each on 16 vCPUs (AMD EPYC, AMD EPYC 9755).", "search for low forms with the learned potential PET-MAD and D3(BJ), 4 runs (97 to 100 atoms): 1,314 to 1,875 s each on 16 vCPUs (AMD EPYC).", "search for low forms with the learned potential PET-MAD and D3(BJ) (96 atoms): 1,757 s on 32 vCPUs (AMD EPYC).", "rev-vdW-DF2 single point in our DFT code, with a search for lower electronic states, 2 runs (96 to 100 atoms): 24 to 66 s each on 16 vCPUs (AMD EPYC).", "RPBE single point in our DFT code, with a search for lower electronic states, 2 runs (96 to 100 atoms): 19 to 52 s each on 16 vCPUs (AMD EPYC, Intel Xeon 6975P-C).", "HSE06-D3(BJ) single point in our DFT code, with a search for lower electronic states, 2 runs (96 to 100 atoms): 13 to 14 s each on one H100.", "ωB97M-V single point in our DFT code, with a search for lower electronic states (96 atoms): 21 s on one H200.", "search for a molecule's low forms with the learned potential OrbMol-v2, 2 runs (9 to 13 atoms): 12 to 16 s each on 8 vCPUs (AMD EPYC).", "r²SCAN+rVV10 relaxation of a molecule in our DFT code, with the learned potential OrbMol-v2 choosing the steps, 2 runs (9 to 13 atoms): 20 to 21 s each on 16 vCPUs (AMD EPYC).", "r²SCAN+rVV10 single point of a molecule in our DFT code, with a search for lower electronic states, 2 runs (9 to 13 atoms): 53 to 62 s each on 8 vCPUs (AMD EPYC).", "rev-vdW-DF2 single point of a molecule in our DFT code, with a search for lower electronic states, 2 runs (9 to 13 atoms): 32 to 58 s each on 8 vCPUs (AMD EPYC).", "RPBE single point of a molecule in our DFT code, with a search for lower electronic states, 2 runs (9 to 13 atoms): 19 to 25 s each on 8 vCPUs (AMD EPYC).", "HSE06-D3(BJ) single point of a molecule in our DFT code, with a search for lower electronic states (13 atoms): 15 s on one H200.", "ωB97M-V single point of a molecule in our DFT code, with a search for lower electronic states, 2 runs (9 to 13 atoms): 20 to 29 s each on one H200.", "ωB97M-V single point in our DFT code, with a search for lower electronic states (100 atoms): 26 s on one H100.", "HSE06-D3(BJ) single point of a molecule in our DFT code, with a search for lower electronic states (9 atoms): 60 s on 8 vCPUs (AMD EPYC).", "a run of our DFT code that needed more memory (9 atoms): 91 s on 8 vCPUs (AMD EPYC)."]}